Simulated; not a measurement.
{"formula": "Ba3Fe2IrO9", "space_group": "P-3m1", "property": "Bader charges", "method": {"name": "r²SCAN+U (U = 2.5 eV on Fe), with Bader's analysis of the density", "program": "our DFT code", "known_error": "In our tests on over 100 crystals, our DFT code's and VASP's mean charges of an element differed by 0.01 e in the median, and by about 0.3 e at most, in perchlorates, where our DFT code's match a calculation with all the electrons."}, "notes": ["Sites are numbered by element in the order of the structure's list, and are given only where an element's atoms differ by 0.05 e or more.", "A Bader charge is not an oxidation state: in a salt it's usually smaller, and in an alloy it also counts how the atoms share the space.", "Our own script averages the atoms' charges, and gives any maximum of the density on a bond between two like atoms of a non-metal or metalloid to those atoms.", "The values leave out spin–orbit coupling.", "The remaining notes are on the crystal's structure and ground state.", "The magnetic orders were compared without spin–orbit coupling, which is strong on Ir, and can change which is lowest.", "r²SCAN+U can choose the wrong magnetic order, or give one to a crystal that really has none."], "caution": "The crystal's structure or ground state is in some doubt; see the notes after the results.", "structure": {"cell": {"a": 5.705, "c": 7.004}, "sites": [["Ba", "1a", 0, 0, 0], ["Ba", "2d", "1/3", "2/3", 0.3348], ["Fe", "2d", "1/3", "2/3", 0.8558], ["Ir", "1b", 0, 0, 0.5], ["O", "3e", 0.5, 0, 0], ["O", "6i", 0.1612, 0.8388, 0.6597]], "relaxed_in": "r²SCAN+U (U = 2.5 eV on Fe)", "starting_structure": "a calculated one from the Alexandria database"}, "values": {"mean_charges_e": {"Ba": 1.6, "Fe": 1.89, "Ir": 2.19, "O": -1.19}, "charges_of_unlike_sites_e": {"O1": -1.29, "O2": -1.15}, "mean_basin_volumes_Å3": {"Ba": 20.8, "Fe": 7.8, "Ir": 10.4, "O": 12.1}}, "ground_state": {"method": "r²SCAN+U", "program": "our DFT code", "energy_above_hull_meV_per_atom": 9, "magnetic_order": "antiferromagnetic"}, "notes_on_the_results": {"notes": ["The remaining notes are on the crystal's structure and ground state.", "The crystal lies 9 meV per atom above another structure of this formula, one built by analogy with a form of Ba₃Fe₂TiO₉, in space group P6_3mc.", "The crystal has moments on Ir, which has no U, and in our tests on such compounds the gap in r²SCAN+U was typically a third of HSE06's."]}, "run_times": {"this_property": ["Our DFT code, r²SCAN+U single point with Bader charges (30 atoms, 144 k-points, spin-polarised): 27 s on 16 vCPUs (AMD EPYC)."]}}